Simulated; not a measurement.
{"formula": "V6RuGe", "space_group": "Pm-3", "property": "orbital make-up of the electronic states", "method": {"name": "r²SCAN, with Löwdin's projections of the states", "program": "our DFT code", "known_error": "In our tests on 61 crystals, our DFT code and VASP agreed within 0.05 eV on a centre and 1 point on a share nine times in ten, but another choice of orbitals often changes a share by 10 to 60% of itself, and typically moves a centre by 0.1 eV, or by 0.3 for an early metal's d and 0.7 for a metal's p."}, "notes": ["Our DFT code projects the states on free atoms' orbitals, made orthogonal by Löwdin's method, and our own script averages over energy, so counts and shares are approximate.", "A shell's centre is the mean energy of the middle 80% of its filled states, over all its element's atoms, and its marks are the means around their 10% and 90% points. Its count includes its share of the bonds, so a formally empty shell has one too.", "Energies are from the Fermi level, and states are counted down to −12 eV, or −17 for V 3d, Ge 4s and Ge 4p. A shell may have gaps between its marks, so its centre is a mean and needn't be a level. Weight in a distant band can pull a mark far out, and the centre too.", "Densities of states are of both spins, and are converged to about 5%, except beside narrow peaks and in dips. Those at the Fermi level are averaged over about 0.1 eV, so beside a steep edge they take in its tail.", "The rest of the states lies in shells that aren't named, such as most elements' outer s, or in no orbital, as between the atoms. Most metals' empty p shells aren't projected on, so their neighbours' counts and shares take in part of that weight."], "structure": {"cell": {"a": 4.738}, "sites": [["V", "6f", 0.2471, 0, 0.5], ["Ru", "1a", 0, 0, 0], ["Ge", "1b", 0.5, 0.5, 0.5]], "relaxed_in": "r²SCAN", "starting_structure": "a calculated one, made by putting other elements into a structure from the Materials Project or the Crystallography Open Database and relaxing it with the learned potential PET-OMat"}, "values": {"filled_shells": {"V 3d": {"electrons_per_atom": 4.0, "centre_eV": -1.79, "lower_mark_eV": -3.9, "upper_mark_eV": -0.5}, "Ru 4d": {"electrons_per_atom": 7.3, "centre_eV": -3.18, "lower_mark_eV": -4.2, "upper_mark_eV": -1.3}, "Ge 4s": {"electrons_per_atom": 1.4, "centre_eV": -9.93, "lower_mark_eV": -10.4, "upper_mark_eV": -6.4}, "Ge 4p": {"electrons_per_atom": 3.2, "centre_eV": -4.01, "lower_mark_eV": -5.6, "upper_mark_eV": -2.1}}, "states_at_the_fermi_level_per_eV_per_atom": 0.79, "mean_states_per_eV_per_atom_in_ranges_from_the_fermi_level": {"−1.5 to 0 eV": 1.15, "−0.3 to 0 eV": 0.78, "0 to 0.3 eV": 0.93, "0 to 1.5 eV": 0.9}, "shares_at_the_fermi_level_percent": {"V 3d": 83, "Ru 4d": 5, "Ge 4p": 2, "the rest": 11}, "states_at_the_fermi_level_per_eV_per_atom_of_its_element": {"V 3d": 0.87, "Ru 4d": 0.29, "Ge 4s": 0.019, "Ge 4p": 0.096}}, "ground_state": {"method": "r²SCAN", "program": "our DFT code", "energy_above_hull_meV_per_atom": 31, "magnetic_order": "none"}, "notes_on_the_results": {"notes": ["Within 1.5 eV of the Fermi level the density of states, per eV and atom and averaged over about 0.1 eV, is highest (1.93) at −0.95 eV. It stays above half of that from −2.03 to −0.63 eV, which reaches beyond those 1.5 eV. Within 1.5 eV of the Fermi level it is lowest (0.34) at +1.00 eV."]}, "run_times": {"this_property": ["Our DFT code, r²SCAN single point with density of states (8 atoms, 8×8×8 k-mesh, 14×14×14 k-mesh for the density of states): 28 s on 4 vCPUs (AMD EPYC)."]}}